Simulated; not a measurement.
{"formula": "TlHg3Cl7", "space_group": "C2/m", "property": "refractive index and optical absorption", "method": {"name": "r²SCAN+rVV10 by independent particles, moved to HSE06's gap, without excitons, local fields, phonons or spin–orbit coupling", "program": "dft", "known_error": "In our tests on 54 crystals with direct gaps over 1.2 eV, it missed the refractive index measured below the gap by 3% on average, while Abbe numbers were about a quarter too high, and absorption near the edge was often only half the measured."}, "notes": ["Local fields would lower the index and the absorption most for light polarised perpendicular to its layers. In our tests on four layered semiconductors, that index less the one within the layers was 0.2 to 0.6 too high, so a large birefringence may be half the real one, and a small one many times too small or of the wrong sign. If p, d or f levels of Tl and Hg form a band edge, spin–orbit coupling mixes them, which can brighten a weak or forbidden transition, though not one that parity forbids, and can shrink the spread between polarisations.", "The onsets share the error of HSE06's gap. In our tests on 150 semiconductors to which it gave 1 to 4 eV, HSE06 missed the measured gap by 0.3 eV on average, and was up to about 1 eV too narrow in ionic ones.", "In our tests on five halides of Tl or Pb, HSE06's gap with the coupling was 0.4 to 1.0 eV narrower than the measured one.", "The remaining notes are on the crystal's structure and ground state.", "Without spin–orbit coupling, the gap in r²SCAN+rVV10 of a halide of Tl or Pb is typically about 10% too narrow."], "values": {"refractive_index_at_long_wavelengths": 2.01, "electronic_permittivity": 4.04, "refractive_index_at_589_nm": 2.07, "refractive_index_at_589_nm_by_polarisation": {"at 40° from a": 1.94, "along b": 2.02, "at 32° from c": 2.24}, "birefringence_at_long_wavelengths": 0.273, "birefringence_at_589_nm": 0.303, "abbe_number": 23, "onset_of_direct_absorption_at_1_per_μm_eV": 3.94, "onset_above_band_gap_eV": 0.75, "onset_of_direct_absorption_at_10_per_μm_eV": 4.38, "direct_absorption_at_589_nm_per_μm": 0, "efficiency_of_an_ideal_solar_cell_0.5_μm_thick_by_direct_absorption_percent": 0.1}, "structure": {"cell": {"a": 8.617, "b": 10.854, "c": 6.304, "beta": 97.46}, "sites": [["Tl", "2a", 0, 0, 0], ["Hg", "2b", 0, 0.5, 0], ["Hg", "4h", 0, 0.2612, 0.5], ["Cl", "2c", 0, 0, 0.5], ["Cl", "4i", 0.3451, 0, 0.2788], ["Cl", "8j", 0.1608, 0.2808, 0.2232]], "relaxed_in": "r²SCAN+rVV10", "starting_structure": "a calculated one from the Alexandria database"}, "ground_state": {"method": "r²SCAN+rVV10", "program": "dft", "energy_above_hull_meV_per_atom": 22, "magnetic_order": "none"}, "notes_on_the_results": {"notes": ["Every transition is moved up by 0.85 eV, which makes the least direct gap 3.82 eV, as in HSE06. The band gap in HSE06 is 3.19 eV, and without phonons nothing is absorbed between the two.", "The transition across r²SCAN+rVV10's least direct gap, at Γ, is weak: its Kane energy 2|p|²/m is 0.08 eV, as a mean over polarisations. The first transition at that point whose mean Kane energy is 1 eV or more lies 0.58 eV higher.", "Some polarisation reaches 1 per μm at 3.89 eV, and at 3.99 eV all of them do, a spread of 0.09 eV. The first polarisation lies along b and the last nearly perpendicular to the bc plane, 90° apart.", "Up to 11 eV, the mean ε₂, smoothed by 0.1 eV, has peaks of 5.6 at 6.7 eV and 5.9 at 7.4 eV.", "Sunlight (AM1.5G) offers 1.1 mA/cm² above the band gap of 3.19 eV, of which a film 500 nm thick on a mirror, with no reflection at its front, absorbs 0.0 by direct transitions. With only the radiative loss of a perfect absorber with that gap, a film's efficiency would be 0.1%. With so indirect a gap a real film also absorbs with a phonon's help, as silicon does, and could be far more efficient."]}, "run_times": {"this_property": ["HSE06 single point with band energies (11 atoms, 36 k-points, bands at 5 k-points): 13 s on 16 vCPUs (AMD EPYC).", "r²SCAN+rVV10 single point with independent-particle optics (11 atoms, 60 k-points, 30-point k-mesh for the optics, 114 bands, k·p interpolation between the k-points): 73 s on 4 vCPUs (Intel Xeon).", "r²SCAN+rVV10 single point with independent-particle optics (11 atoms, 60 k-points, 1 k-point for the optics, 24 empty bands): 31 s on 4 vCPUs (Intel Xeon).", "Together these used 10 vCPU-minutes."]}}